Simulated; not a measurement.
{"series": "The residual resistivity of Al5W (space group P6_322) with defects, about 6 for each 100 of all the crystal's sites", "what_changes": "the defect", "about": "These values are gathered from the members' own records, and the series may have further members that aren't given here. A pair of members is compared in the methods that have both. The methods disagree on it if two put it in opposite orders, each by more than any stated margin, and it's otherwise too close to tell if one is within that margin. Signs are counted likewise. A percentage is null where the mean size is within the margin. Agreement between methods doesn't show that they're right.", "quantities": [{"quantity": "the residual resistivity, in µΩ·cm", "methods_and_checks": ["The Kubo–Greenwood formula on plane-wave DFT in VASP, with our own extrapolation from an added scattering rate η to none, in three random supercells of about 200 sites, with their atoms at rest after relaxations by a learned potential and then PBEsol. The cells' scatter leaves a value unsure by several per cent or more, in all the methods alike, so close members' order is unsure. We didn't calculate whether a crystal would hold so much disorder. We compared about 680 of our results with about 3 defects for each 100 sites, in PBEsol, with the dilute limit by another method and program, which they needn't match exactly. In hosts with ample carriers, about 530 defects with no spin gave a median of 0.99 times that limit, with four fifths between 0.78 and 1.22 times, and all between 0.3 and 2.5. Another 70 weak scatterers, whose limit is under 5 µΩ·cm, gave 0.8 to 2.3 times, and 34 that were run with spin 0.2 to 1.9. In semimetals and other hosts with few carriers, 46 gave 0.1 to 3.3 times. That leaves out the cases that we call unresolved and ten whose guests lay in another place, and no larger amount was compared. The functionals share these errors, so their spread is no bound on them. This method narrowly passed its lab check on crystals. r²SCAN (or PBEsol, for three with moments) was off by a factor of 1.32 on average, where our limit for passing is 1.35, against the measured residual resistivities of 21 crystals with 2 to 26% of vacancies or solutes. It gave 0.6 to 1.3 times the measured value, but 3.5 times for one nitride whose perfect crystal is unstable. It put in the right order all ten pairs that differ only in amount, and whose measured values differ by over 20%. None had interstitials or exchanged atoms, and none was of NiAl, TiN, Ru, Mo, Rh or Ir."], "members": [{"member": "Al on sites of W", "r²SCAN": 93.8, "PBEsol": 92.3, "LDA": 92.4}, {"member": "W on sites of Al", "r²SCAN": 241.0, "PBEsol": 238.0, "LDA": 239.0}, {"member": "vacancies on sites of Al", "note": "In the relaxation up to 6 of a cell's atoms on sites moved by over 0.6 Å, so many of its defects may have changed their form, and the name says only how they began.", "r²SCAN": 144.0, "PBEsol": 140.0, "LDA": 139.0}, {"member": "vacancies on sites of W", "r²SCAN": 130.0, "PBEsol": 127.0, "LDA": 127.0}], "agreement": {"margin": 2.0, "all methods": {"on_each_member's_sign": {"agree": 4, "disagree": 0}, "on_each_pair's_order": {"agree": 6, "disagree": 0}}, "PBEsol against r²SCAN": {"on_each_member's_sign": {"agree": 4, "disagree": 0}, "on_each_pair's_order": {"agree": 6, "disagree": 0}, "mean_difference": -2.88, "mean_absolute_difference_as_percent_of_the_mean_size": 1.9, "mean_absolute_difference_in_changes_between_members_as_percent_of_their_mean_size": 1.6}, "LDA against r²SCAN": {"on_each_member's_sign": {"agree": 4, "disagree": 0}, "on_each_pair's_order": {"agree": 6, "disagree": 0}, "mean_difference": -2.85, "mean_absolute_difference_as_percent_of_the_mean_size": 1.9, "mean_absolute_difference_in_changes_between_members_as_percent_of_their_mean_size": 2.6}}}]}